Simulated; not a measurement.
{"formula": "Ca3TeSe2", "space_group": "P-3m1", "property": "orbital make-up of the electronic states", "method": {"name": "r²SCAN+rVV10, with Löwdin's projections of the states", "program": "our DFT code", "known_error": "In our tests on 61 crystals, our DFT code and VASP agreed within 0.05 eV on a centre and 1 point on a share nine times in ten, but another choice of orbitals often changes a share by 10 to 60% of itself, and typically moves a centre by 0.1 eV, or by 0.3 for an early metal's d and 0.7 for a metal's p."}, "notes": ["Our DFT code projects the states on free atoms' orbitals, made orthogonal by Löwdin's method, and our own script averages over energy, so counts and shares are approximate.", "A shell's centre is the mean energy of the middle 80% of its filled states, over all its element's atoms, and its marks are the means around their 10% and 90% points. Its count includes its share of the bonds, so a formally empty shell has one too.", "Energies are from the valence-band top, and states are counted down to −17 eV. A shell may have gaps between its marks, so its centre is a mean and needn't be a level. Weight in a distant band can pull a mark far out, and the centre too.", "The shares of the highest filled and the lowest empty state are means over any states that are degenerate with them. Those within 0.3 eV can differ, since a flatter band nearby can outweigh that state.", "The rest of the states lies in shells that aren't named, such as most elements' outer s, or in no orbital, as between the atoms. Most metals' empty p shells aren't projected on, so their neighbours' counts and shares take in part of that weight.", "The empty d shell of Ca is projected on for the shares, and not for the counts.", "The d shell of Ca is wide enough to take in part of the neighbours' states, so its weight in the filled states can be too high.", "These states are calculated without spin–orbit coupling, which would split Se 4p and Te 5p.", "The remaining notes are on the crystal's structure and ground state.", "The gap in r²SCAN+rVV10 is typically 20 to 30% too narrow, by our tests.", "With spin–orbit coupling a gap in r²SCAN+rVV10 is usually too narrow, so it needn't be nearer the real one than the gap without."], "structure": {"cell": {"a": 4.276, "c": 10.509}, "sites": [["Ca", "1a", 0, 0, 0], ["Ca", "2d", "1/3", "2/3", 0.3185], ["Te", "1b", 0, 0, 0.5], ["Se", "2d", "1/3", "2/3", 0.8405]], "relaxed_in": "r²SCAN+rVV10", "starting_structure": "a calculated one from the Open Quantum Materials Database"}, "values": {"filled_shells": {"Te 5s": {"electrons_per_atom": 1.8, "centre_eV": -10.05, "lower_mark_eV": -10.3, "upper_mark_eV": -9.8}, "Te 5p": {"electrons_per_atom": 5.4, "centre_eV": -1.58, "lower_mark_eV": -2.9, "upper_mark_eV": -0.6}, "Se 4p": {"electrons_per_atom": 5.4, "centre_eV": -2.19, "lower_mark_eV": -3.2, "upper_mark_eV": -1.4}}, "shares_within_0.3_eV_of_the_valence_band_top_percent": {"Te 5p": 76, "Ca 3d": 12, "Se 4p": 11, "the rest": 1}, "shares_within_0.3_eV_of_the_conduction_band_bottom_percent": {"Ca 3d": 91, "Se 4p": 1, "Te 5p": 1, "the rest": 7}, "shares_of_the_highest_filled_state_percent": {"Te 5p": 74, "Se 4p": 18, "Ca 3d": 7, "the rest": 1}, "shares_of_the_lowest_empty_state_percent": {"Ca 3d": 93, "the rest": 7}}, "ground_state": {"method": "r²SCAN+rVV10", "program": "our DFT code", "energy_above_hull_meV_per_atom": 18, "magnetic_order": "none"}, "run_times": {"this_property": ["Our DFT code, r²SCAN+rVV10 single point with density of states, 2 runs (6 atoms, 147 k-points, 1,350-point k-mesh for the density of states): 7 to 9 s each on 16 vCPUs (AMD EPYC).", "Of these, the runs added for the analysis of the shells (methods run: r²SCAN+rVV10) used 2.4 vCPU-minutes.", "Of these, the runs added for the analysis of the band edges (methods run: r²SCAN+rVV10) used 1.9 vCPU-minutes.", "A calculation may also rest on runs that weren't added for it."]}}